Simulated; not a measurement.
{"material": "amorphous Sn₀.₉Ti₀.₁O₂ on Si", "family": "amorphous insulators on silicon, germanium and other cubic channels", "design": {"channel": "Si", "host": "Sn", "guest": "Ti", "share": 0.1, "nitrogen": 0}, "what": "one periodic stack of amorphous Sn₀.₉Ti₀.₁O₂ and Si(001), with two interfaces", "formula": "Sn36Ti4O96Si88", "method": "A stack is periodic, with two abrupt interfaces on Si(001), and has no native oxide, interlayer, hydrogen or fixed charge. The insulator has just enough extra anions to take the electrons of the faces' cut bonds. The insulator was melted and quenched between the faces by the learned potential PET-MAD, with every mass set to 25 u, under restraints that keep the channel whole, its back bonds free of anions, the anions apart and the film unpolarised. Then r²SCAN relaxed it for up to about eight steps at one k-point, with the channel's inner planes held, and lined up the two sides by the potentials at their atoms. The insulator's edges are medians over 6 cells of the glass alone, which PET-MAD quenched and r²SCAN relaxed. They are from PBE0 with 1/ε∞ of exact exchange, in one snapshot of PET-MAD's zero-point and 300 K vibrations. The channel's edges are HSE06's at r²SCAN's lattice, with the valence edge raised as spin–orbit coupling raises r²SCAN's. The code is our DFT code, but for the channel's lattice and spin–orbit shift and the glass's ε∞, which are VASP's.", "check_against_measurements": {"summary": "This method failed its check, against internal photoemission from one group on 12 channels and photoemission from seven groups on silicon. Between channels, a change in the insulator's conduction edge over the channel's valence edge was 0.68 eV off (root mean square), where 0.5 was allowed and predicting no change gives 0.70. A change of insulator was 0.69 eV off for electrons, against 0.64, and 0.87 for holes, against 0.92. Without silica, both were about twice as far off as predicting no change. Against internal photoemission, the conduction edges of insulators other than silica lay 0.5 eV too low on silicon, on average, and 0.5 eV too high on germanium. Barriers for holes were 0.7 eV too high on average, and Al₂O₃'s and HfO₂'s on silicon 0.9 to 2.3 eV too high. Nine of the alloy channels weren't compared, SiGe among them. The channel's gap, which the barrier for electrons subtracts, is unchecked, as are the density, the permittivity and the bonds.", "properties": {}}, "caveats": ["The potential feels no long-range field, and it sets where the ions near the interface end up, and so the interface's dipole. Melting eight pairs again in r²SCAN moved their mean barriers by up to 0.7 eV, and the standard errors leave that out.", "A stack has a gap if r²SCAN gives it over 0.3 eV at its one k-point. The others are averaged in, and the mean is unsound if they are the majority.", "By our own rule, a cell is partly crystallised if its cations' strongest Bragg peak is over half a perfect crystal's. Glassy ones have 0.15 to 0.4 of it, and some lie between.", "The hybrid's gaps of these glasses can miss those of real films by about 2 eV either way. Silica's is 9.9 eV against a measured 8.9 (Afanas'ev and Stesmans, 2000)."], "this_stack": {"electron_barrier_ev": null, "hole_barrier_ev": null, "r2scan_gap_at_one_k_point_ev": 0.031}, "mean_of_all_stacks": {"electron_barrier_ev": null, "hole_barrier_ev": null, "percent_with_a_gap": 30.0}, "partly_crystallised": false, "strongest_bragg_peak_of_the_cations": 0.191, "mean_atom_of_the_channel_faces": {"bonds_to_insulator_anions": 2.188, "bonds_to_insulator_cations": 0.0, "bonds_along_the_face": 0.0, "share_with_under_four_bonds": 0.0}, "largest_force_left_ev_angstrom": 0.172, "quench_ps": 14.1, "structure_from_learned_potential": {"lattice_angstrom": [[10.88, 0.0, 0.0], [0.0, 10.88, 0.0], [0.0, 0.0, 31.608]], "sites_fractional": [["Si", 0.9799, 0.9792, 0.4228], ["Si", 0.2734, 0.2739, 0.4341], ["Si", 0.0202, 0.5287, 0.4359], ["Si", 0.2369, 0.7332, 0.4337], ["Si", 0.5119, 0.0145, 0.431], ["Si", 0.7234, 0.2197, 0.4282], ["Si", 0.4843, 0.4791, 0.4261], ["Si", 0.7705, 0.7768, 0.4266], ["Si", 0.1205, 0.3751, 0.3921], ["Si", 0.3734, 0.1284, 0.3881], ["Si", 0.1297, 0.8689, 0.386], ["Si", 0.3765, 0.6288, 0.3876], ["Si", 0.6218, 0.3659, 0.3841], ["Si", 0.872, 0.1259, 0.3842], ["Si", 0.6196, 0.8762, 0.3857], ["Si", 0.8776, 0.6246, 0.3878], ["Si", 0.0016, 0.2534, 0.3453], ["Si", 0.2507, 0.0012, 0.3451], ["Si", 0.0006, 0.7475, 0.3435], ["Si", 0.2476, 0.4988, 0.3462], ["Si", 0.4958, 0.2457, 0.3424], ["Si", 0.7465, 0.9995, 0.3429], ["Si", 0.4991, 0.7493, 0.3437], ["Si", 0.7504, 0.4989, 0.3453], ["Si", 0.125, 0.125, 0.3012], ["Si", 0.375, 0.375, 0.3012], ["Si", 0.125, 0.625, 0.3012], ["Si", 0.375, 0.875, 0.3012], ["Si", 0.625, 0.125, 0.3012], ["Si", 0.875, 0.375, 0.3012], ["Si", 0.625, 0.625, 0.3012], ["Si", 0.875, 0.875, 0.3012], ["Si", 0.0, 0.0, 0.2582], ["Si", 0.25, 0.25, 0.2582], ["Si", 0.0, 0.5, 0.2582], ["Si", 0.25, 0.75, 0.2582], ["Si", 0.5, 0.0, 0.2582], ["Si", 0.75, 0.25, 0.2582], ["Si", 0.5, 0.5, 0.2582], ["Si", 0.75, 0.75, 0.2582], ["Si", 0.125, 0.375, 0.2151], ["Si", 0.375, 0.125, 0.2151], ["Si", 0.125, 0.875, 0.2151], ["Si", 0.375, 0.625, 0.2151], ["Si", 0.625, 0.375, 0.2151], ["Si", 0.875, 0.125, 0.2151], ["Si", 0.625, 0.875, 0.2151], ["Si", 0.875, 0.625, 0.2151], ["Si", 0.0, 0.25, 0.1721], ["Si", 0.25, 0.0, 0.1721], ["Si", 0.0, 0.75, 0.1721], ["Si", 0.25, 0.5, 0.1721], ["Si", 0.5, 0.25, 0.1721], ["Si", 0.75, 0.0, 0.1721], ["Si", 0.5, 0.75, 0.1721], ["Si", 0.75, 0.5, 0.1721], ["Si", 0.125, 0.125, 0.1291], ["Si", 0.375, 0.375, 0.1291], ["Si", 0.125, 0.625, 0.1291], ["Si", 0.375, 0.875, 0.1291], ["Si", 0.625, 0.125, 0.1291], ["Si", 0.875, 0.375, 0.1291], ["Si", 0.625, 0.625, 0.1291], ["Si", 0.875, 0.875, 0.1291], ["Si", 0.0, 0.9964, 0.0847], ["Si", 0.2476, 0.2591, 0.0881], ["Si", 0.9937, 0.5006, 0.0865], ["Si", 0.2578, 0.7466, 0.0862], ["Si", 0.4844, 0.0049, 0.0838], ["Si", 0.7601, 0.2514, 0.0823], ["Si", 0.5022, 0.4976, 0.0832], ["Si", 0.7459, 0.7532, 0.084], ["Si", 0.1302, 0.3852, 0.0444], ["Si", 0.3559, 0.1421, 0.0399], ["Si", 0.1234, 0.8612, 0.0446], ["Si", 0.3867, 0.6362, 0.0396], ["Si", 0.6309, 0.3749, 0.0377], ["Si", 0.9006, 0.132, 0.0372], ["Si", 0.599, 0.8668, 0.0437], ["Si", 0.8567, 0.6071, 0.0429], ["Si", 0.0815, 0.2211, 0.9988], ["Si", 0.1951, 0.9703, 0.987], ["Si", 0.0099, 0.7117, 0.008], ["Si", 0.2314, 0.5293, 0.0028], ["Si", 0.5257, 0.2163, 0.0008], ["Si", 0.7655, 0.0907, 0.9813], ["Si", 0.5233, 0.7423, 0.9888], ["Si", 0.7108, 0.5232, 0.9849], ["O", 0.7901, 0.2087, 0.9496], ["Sn", 0.1807, 0.6555, 0.5938], ["O", 0.7566, 0.2803, 0.473], ["Sn", 0.0453, 0.385, 0.7057], ["O", 0.0997, 0.5216, 0.8966], ["O", 0.1205, 0.1472, 0.62], ["O", 0.0078, 0.8965, 0.5351], ["Sn", 0.2302, 0.8432, 0.7248], ["Sn", 0.4497, 0.7981, 0.7855], ["Sn", 0.223, 0.5851, 0.8569], ["O", 0.6067, 0.4611, 0.6351], ["O", 0.0836, 0.2418, 0.9479], ["O", 0.9646, 0.4918, 0.4804], ["Sn", 0.0808, 0.0508, 0.5194], ["O", 0.2622, 0.8403, 0.7879], ["Sn", 0.376, 0.8737, 0.9043], ["Sn", 0.788, 0.0221, 0.6648], ["Ti", 0.8237, 0.1889, 0.8936], ["O", 0.2169, 0.1168, 0.0067], ["O", 0.0058, 0.2021, 0.5387], ["O", 0.076, 0.2526, 0.8458], ["Sn", 0.4899, 0.1746, 0.8888], ["O", 0.3176, 0.2495, 0.8954], ["O", 0.6603, 0.9498, 0.7061], ["Sn", 0.6258, 0.3568, 0.5098], ["Sn", 0.7694, 0.8831, 0.7535], ["O", 0.621, 0.0987, 0.9955], ["O", 0.4131, 0.6237, 0.7984], ["O", 0.478, 0.1086, 0.829], ["O", 0.4713, 0.7564, 0.9413], ["Ti", 0.0365, 0.0649, 0.7479], ["O", 0.4459, 0.9805, 0.4747], ["O", 0.3384, 0.5335, 0.6156], ["O", 0.1333, 0.5988, 0.655], ["Sn", 0.709, 0.4674, 0.8915], ["O", 0.2199, 0.9966, 0.8745], ["O", 0.2921, 0.4502, 0.9651], ["O", 0.3353, 0.272, 0.576], ["O", 0.2727, 0.2097, 0.7689], ["O", 0.3902, 0.5459, 0.8831], ["O", 0.7328, 0.3163, 0.6864], ["O", 0.0913, 0.5392, 0.5577], ["Ti", 0.4686, 0.4926, 0.8269], ["Sn", 0.1469, 0.1615, 0.8943], ["O", 0.1053, 0.4707, 0.7606], ["O", 0.6144, 0.0601, 0.6402], ["Sn", 0.7105, 0.5857, 0.732], ["Sn", 0.8841, 0.8453, 0.5763], ["O", 0.8146, 0.7401, 0.7128], ["Sn", 0.1319, 0.8637, 0.8365], ["O", 0.9563, 0.3345, 0.6542], ["O", 0.8208, 0.3383, 0.8714], ["O", 0.1146, 0.6175, 0.9845], ["O", 0.7868, 0.9673, 0.9528], ["O", 0.824, 0.5654, 0.786], ["Sn", 0.9756, 0.2357, 0.5987], ["O", 0.5084, 0.0003, 0.9046], ["O", 0.5318, 0.7713, 0.5364], ["O", 0.8379, 0.6007, 0.8744], ["O", 0.2567, 0.0181, 0.5298], ["O", 0.0521, 0.9886, 0.797], ["Sn", 0.557, 0.3582, 0.6913], ["Sn", 0.4473, 0.2144, 0.7811], ["Sn", 0.9899, 0.6347, 0.7667], ["O", 0.8864, 0.7938, 0.7938], ["O", 0.243, 0.219, 0.4804], ["O", 0.8688, 0.3826, 0.5809], ["O", 0.0305, 0.7628, 0.61], ["O", 0.5207, 0.4879, 0.5434], ["O", 0.3301, 0.7059, 0.7041], ["O", 0.9478, 0.7589, 0.961], ["O", 0.417, 0.9177, 0.735], ["O", 0.9582, 0.079, 0.8888], ["O", 0.6356, 0.7451, 0.7745], ["O", 0.4818, 0.8562, 0.8437], ["Sn", 0.9658, 0.6198, 0.9182], ["O", 0.8771, 0.8786, 0.4381], ["O", 0.7498, 0.9572, 0.5555], ["Sn", 0.3811, 0.8663, 0.5258], ["O", 0.1475, 0.0014, 0.7131], ["O", 0.036, 0.2406, 0.7478], ["O", 0.8448, 0.5977, 0.6305], ["O", 0.7462, 0.4938, 0.52], ["O", 0.6752, 0.9835, 0.7956], ["Sn", 0.2985, 0.5391, 0.6784], ["O", 0.9358, 0.5382, 0.7094], ["Sn", 0.3741, 0.1627, 0.5237], ["O", 0.8488, 0.8675, 0.6397], ["Sn", 0.9552, 0.7001, 0.6666], ["O", 0.623, 0.5663, 0.8447], ["O", 0.702, 0.7263, 0.4667], ["O", 0.4341, 0.4728, 0.7127], ["Ti", 0.624, 0.9644, 0.8497], ["O", 0.2814, 0.4353, 0.8243], ["O", 0.2857, 0.7827, 0.5714], ["Sn", 0.7927, 0.4284, 0.6389], ["O", 0.8219, 0.6933, 0.5469], ["O", 0.7283, 0.8453, 0.8662], ["O", 0.538, 0.3549, 0.8758], ["O", 0.2925, 0.7816, 0.4768], ["O", 0.6498, 0.6605, 0.9871], ["O", 0.683, 0.1217, 0.8742], ["Sn", 0.4675, 0.4062, 0.5951], ["O", 0.446, 0.2887, 0.6459], ["Sn", 0.2792, 0.2101, 0.6382], ["Sn", 0.9396, 0.922, 0.9244], ["O", 0.618, 0.2635, 0.5676], ["O", 0.2121, 0.3588, 0.6776], ["O", 0.0493, 0.0555, 0.4588], ["O", 0.6341, 0.1011, 0.4353], ["O", 0.5185, 0.3775, 0.7886], ["O", 0.0619, 0.7535, 0.7218], ["O", 0.6017, 0.4758, 0.944], ["O", 0.3138, 0.9364, 0.9607], ["O", 0.476, 0.0321, 0.5557], ["O", 0.1013, 0.6747, 0.8167], ["Sn", 0.4966, 0.0274, 0.6905], ["O", 0.884, 0.0149, 0.7225], ["O", 0.3447, 0.0501, 0.6589], ["O", 0.3631, 0.3948, 0.436], ["O", 0.8242, 0.5104, 0.9479], ["O", 0.5201, 0.1882, 0.7236], ["O", 0.0011, 0.804, 0.8819], ["Sn", 0.9179, 0.5299, 0.5409], ["O", 0.4947, 0.2482, 0.489], ["O", 0.4895, 0.2515, 0.9515], ["O", 0.8314, 0.1309, 0.616], ["O", 0.13, 0.63, 0.441], ["O", 0.2532, 0.7618, 0.8748], ["Sn", 0.1574, 0.3235, 0.7969], ["Sn", 0.7552, 0.6978, 0.8286], ["Sn", 0.6366, 0.642, 0.5171], ["O", 0.5665, 0.5112, 0.4672], ["Sn", 0.4227, 0.4144, 0.9257], ["Sn", 0.6417, 0.083, 0.5775], ["O", 0.0797, 0.9936, 0.9558]]}, "structure_after_r2scan": {"lattice_angstrom": [[10.88, 0.0, 0.0], [0.0, 10.88, 0.0], [0.0, 0.0, 31.608]], "sites_fractional": [["Si", 0.9783, 0.9769, 0.4234], ["Si", 0.2718, 0.2702, 0.435], ["Si", 0.0208, 0.5277, 0.4348], ["Si", 0.2353, 0.7301, 0.4332], ["Si", 0.5123, 0.0163, 0.4319], ["Si", 0.7244, 0.2179, 0.4292], ["Si", 0.4796, 0.4739, 0.4258], ["Si", 0.772, 0.7755, 0.4285], ["Si", 0.1202, 0.3728, 0.3926], ["Si", 0.3731, 0.1275, 0.3888], ["Si", 0.1288, 0.8679, 0.3868], ["Si", 0.3744, 0.6257, 0.3876], ["Si", 0.6221, 0.3638, 0.3853], ["Si", 0.8714, 0.1243, 0.3848], ["Si", 0.6187, 0.8734, 0.3877], ["Si", 0.8767, 0.6245, 0.3884], ["Si", 0.0006, 0.252, 0.3453], ["Si", 0.2501, 1.0, 0.3453], ["Si", 0.0, 0.7471, 0.3439], ["Si", 0.2463, 0.4965, 0.3461], ["Si", 0.4958, 0.2451, 0.3429], ["Si", 0.7444, 0.9978, 0.3438], ["Si", 0.4985, 0.7484, 0.3443], ["Si", 0.7495, 0.4982, 0.3456], ["Si", 0.125, 0.125, 0.3012], ["Si", 0.375, 0.375, 0.3012], ["Si", 0.125, 0.625, 0.3012], ["Si", 0.375, 0.875, 0.3012], ["Si", 0.625, 0.125, 0.3012], ["Si", 0.875, 0.375, 0.3012], ["Si", 0.625, 0.625, 0.3012], ["Si", 0.875, 0.875, 0.3012], ["Si", 0.0, 0.0, 0.2582], ["Si", 0.25, 0.25, 0.2582], ["Si", 0.0, 0.5, 0.2582], ["Si", 0.25, 0.75, 0.2582], ["Si", 0.5, 0.0, 0.2582], ["Si", 0.75, 0.25, 0.2582], ["Si", 0.5, 0.5, 0.2582], ["Si", 0.75, 0.75, 0.2582], ["Si", 0.125, 0.375, 0.2151], ["Si", 0.375, 0.125, 0.2151], ["Si", 0.125, 0.875, 0.2151], ["Si", 0.375, 0.625, 0.2151], ["Si", 0.625, 0.375, 0.2151], ["Si", 0.875, 0.125, 0.2151], ["Si", 0.625, 0.875, 0.2151], ["Si", 0.875, 0.625, 0.2151], ["Si", 0.0, 0.25, 0.1721], ["Si", 0.25, 0.0, 0.1721], ["Si", 0.0, 0.75, 0.1721], ["Si", 0.25, 0.5, 0.1721], ["Si", 0.5, 0.25, 0.1721], ["Si", 0.75, 0.0, 0.1721], ["Si", 0.5, 0.75, 0.1721], ["Si", 0.75, 0.5, 0.1721], ["Si", 0.125, 0.125, 0.1291], ["Si", 0.375, 0.375, 0.1291], ["Si", 0.125, 0.625, 0.1291], ["Si", 0.375, 0.875, 0.1291], ["Si", 0.625, 0.125, 0.1291], ["Si", 0.875, 0.375, 0.1291], ["Si", 0.625, 0.625, 0.1291], ["Si", 0.875, 0.875, 0.1291], ["Si", 0.0011, 0.9964, 0.0856], ["Si", 0.2474, 0.259, 0.0889], ["Si", 0.9944, 0.4994, 0.0869], ["Si", 0.26, 0.7448, 0.0873], ["Si", 0.486, 0.0036, 0.0841], ["Si", 0.7616, 0.2513, 0.0827], ["Si", 0.504, 0.4978, 0.0836], ["Si", 0.7473, 0.7534, 0.0848], ["Si", 0.131, 0.3846, 0.0452], ["Si", 0.3587, 0.1431, 0.0417], ["Si", 0.1261, 0.8613, 0.0472], ["Si", 0.3904, 0.6374, 0.0408], ["Si", 0.6331, 0.3764, 0.0384], ["Si", 0.9052, 0.1331, 0.0385], ["Si", 0.6091, 0.8748, 0.044], ["Si", 0.8604, 0.61, 0.0438], ["Si", 0.0854, 0.2201, 0.9998], ["Si", 0.1948, 0.969, 0.9897], ["Si", 0.0162, 0.7131, 0.0099], ["Si", 0.2375, 0.528, 0.0058], ["Si", 0.5286, 0.2165, 0.0027], ["Si", 0.7698, 0.0912, 0.9837], ["Si", 0.5286, 0.7442, 0.9917], ["Si", 0.7188, 0.5259, 0.9886], ["O", 0.7947, 0.2109, 0.9526], ["Sn", 0.1871, 0.6408, 0.5922], ["O", 0.761, 0.2777, 0.4744], ["Sn", 0.0558, 0.3986, 0.7019], ["O", 0.1053, 0.5281, 0.9016], ["O", 0.1188, 0.1443, 0.6229], ["O", 0.0245, 0.9095, 0.5429], ["Sn", 0.2387, 0.8443, 0.7235], ["Sn", 0.4559, 0.802, 0.7881], ["Sn", 0.2262, 0.5874, 0.8598], ["O", 0.6035, 0.4585, 0.6334], ["O", 0.0938, 0.2418, 0.9492], ["O", 0.9638, 0.4838, 0.4791], ["Sn", 0.0896, 0.0589, 0.5187], ["O", 0.2654, 0.839, 0.7881], ["Sn", 0.3813, 0.8751, 0.9064], ["Sn", 0.7989, 0.0225, 0.6663], ["Ti", 0.8281, 0.1943, 0.8965], ["O", 0.2216, 0.1165, 0.0089], ["O", 0.0153, 0.2082, 0.5398], ["O", 0.0819, 0.2668, 0.8461], ["Sn", 0.4946, 0.1782, 0.89], ["O", 0.3241, 0.2543, 0.8976], ["O", 0.6713, 0.9541, 0.7087], ["Sn", 0.6308, 0.3523, 0.5107], ["Sn", 0.7784, 0.8883, 0.7561], ["O", 0.6255, 0.1002, 0.9985], ["O", 0.4197, 0.6267, 0.8002], ["O", 0.4858, 0.1115, 0.8307], ["O", 0.4772, 0.7597, 0.9443], ["Ti", 0.0454, 0.0741, 0.7489], ["O", 0.4446, 0.9875, 0.4767], ["O", 0.3315, 0.5245, 0.6159], ["O", 0.1186, 0.56, 0.6645], ["Sn", 0.7102, 0.4735, 0.8941], ["O", 0.2199, 0.0015, 0.8773], ["O", 0.2997, 0.4493, 0.9682], ["O", 0.3394, 0.2596, 0.5757], ["O", 0.2769, 0.2055, 0.7744], ["O", 0.3933, 0.5477, 0.8855], ["O", 0.7326, 0.3148, 0.685], ["O", 0.0925, 0.5217, 0.5598], ["Ti", 0.4703, 0.4943, 0.8284], ["Sn", 0.1531, 0.1714, 0.893], ["O", 0.1202, 0.4809, 0.7587], ["O", 0.6228, 0.0529, 0.6408], ["Sn", 0.7318, 0.5775, 0.7312], ["Sn", 0.899, 0.8414, 0.5789], ["O", 0.8224, 0.7424, 0.7167], ["Sn", 0.1362, 0.8685, 0.8371], ["O", 0.956, 0.338, 0.654], ["O", 0.824, 0.3448, 0.8755], ["O", 0.1231, 0.6197, 0.9887], ["O", 0.7897, 0.9676, 0.9555], ["O", 0.8296, 0.5692, 0.7896], ["Sn", 0.9799, 0.2369, 0.5994], ["O", 0.5094, 0.0053, 0.9077], ["O", 0.5295, 0.766, 0.5362], ["O", 0.8372, 0.6075, 0.8768], ["O", 0.2609, 0.013, 0.533], ["O", 0.0579, 0.0008, 0.799], ["Sn", 0.5583, 0.3579, 0.6905], ["Sn", 0.4531, 0.2118, 0.7814], ["Sn", 0.9967, 0.6375, 0.7694], ["O", 0.8944, 0.7983, 0.7971], ["O", 0.2443, 0.2095, 0.4814], ["O", 0.8713, 0.3841, 0.5802], ["O", 0.0465, 0.7446, 0.615], ["O", 0.5142, 0.4799, 0.5425], ["O", 0.3239, 0.7105, 0.6938], ["O", 0.9521, 0.76, 0.9634], ["O", 0.4257, 0.9118, 0.7352], ["O", 0.9628, 0.0863, 0.8917], ["O", 0.6424, 0.7544, 0.7785], ["O", 0.4871, 0.8608, 0.8466], ["Sn", 0.9676, 0.6268, 0.9189], ["O", 0.8778, 0.877, 0.4409], ["O", 0.7553, 0.9445, 0.5606], ["Sn", 0.3794, 0.8617, 0.5253], ["O", 0.1536, 0.0038, 0.715], ["O", 0.0445, 0.2513, 0.747], ["O", 0.8299, 0.599, 0.6407], ["O", 0.7414, 0.4971, 0.5233], ["O", 0.6882, 0.9912, 0.7995], ["Sn", 0.3001, 0.5333, 0.6794], ["O", 0.9275, 0.5348, 0.7159], ["Sn", 0.3827, 0.1513, 0.5224], ["O", 0.8724, 0.8688, 0.6429], ["Sn", 0.9592, 0.6965, 0.6701], ["O", 0.6235, 0.5702, 0.8477], ["O", 0.7129, 0.7239, 0.4706], ["O", 0.438, 0.4727, 0.7137], ["Ti", 0.6311, 0.9684, 0.8523], ["O", 0.2838, 0.439, 0.8264], ["O", 0.2875, 0.7706, 0.5699], ["Sn", 0.7895, 0.4254, 0.6366], ["O", 0.8465, 0.689, 0.5507], ["O", 0.7327, 0.8477, 0.8692], ["O", 0.5441, 0.3581, 0.8783], ["O", 0.2966, 0.7798, 0.4757], ["O", 0.6545, 0.6625, 0.9905], ["O", 0.6869, 0.1238, 0.8784], ["Sn", 0.4657, 0.3959, 0.5941], ["O", 0.4489, 0.2831, 0.6461], ["Sn", 0.2823, 0.1999, 0.6384], ["Sn", 0.9426, 0.9269, 0.926], ["O", 0.6236, 0.259, 0.5684], ["O", 0.2244, 0.344, 0.6794], ["O", 0.0461, 0.0543, 0.4597], ["O", 0.6359, 0.0995, 0.4384], ["O", 0.5193, 0.3765, 0.7915], ["O", 0.0689, 0.7515, 0.7234], ["O", 0.6044, 0.4819, 0.9464], ["O", 0.3105, 0.9316, 0.9625], ["O", 0.4828, 0.0263, 0.5575], ["O", 0.1035, 0.6751, 0.8206], ["Sn", 0.5049, 0.0236, 0.6906], ["O", 0.8932, 0.02, 0.7253], ["O", 0.349, 0.043, 0.6606], ["O", 0.3608, 0.3913, 0.4397], ["O", 0.8277, 0.5138, 0.9499], ["O", 0.5233, 0.1874, 0.7239], ["O", 0.0073, 0.8081, 0.8848], ["Sn", 0.9215, 0.5261, 0.5383], ["O", 0.4987, 0.2475, 0.4898], ["O", 0.4965, 0.2527, 0.9532], ["O", 0.836, 0.132, 0.6167], ["O", 0.1284, 0.6291, 0.4443], ["O", 0.2592, 0.7658, 0.8764], ["Sn", 0.1611, 0.3309, 0.795], ["Sn", 0.7566, 0.7018, 0.8297], ["Sn", 0.6205, 0.6324, 0.5132], ["O", 0.5648, 0.5091, 0.4665], ["Sn", 0.429, 0.4171, 0.928], ["Sn", 0.6489, 0.0768, 0.5782], ["O", 0.072, 0.9953, 0.9628]]}, "definitions": "The barrier for holes is the channel's valence edge less the insulator's, and that for electrons is the insulator's conduction edge less the channel's. By our own rule, the glass's valence edge passes over one filled level for every 20 anions, which in oxides usually puts it 0.2 to 0.7 eV under the highest, and with nitrogen can put it further. Its conduction edge passes over up to as many empty levels that are spread over fewer than ten atoms.", "notes_on_the_results": {"why_null": "Most of this design's stacks have no gap, so charge can cross their interfaces and pin the line-up. The mean barriers are left null, as are those of each stack with no gap."}, "run_times": ["r²SCAN and HSE06 on the channel's crystal in our DFT code (8 atoms): 26 s on 16 vCPUs (Intel Xeon).", "melt, quench and vibrations of the glass with PET-MAD, 6 runs (111 atoms): 895 to 1,900 s each on 4 vCPUs (AMD EPYC, Intel Xeon).", "r²SCAN relaxation of the glass in our DFT code, 6 runs (111 atoms): 127 to 674 s each on 16 vCPUs (AMD EPYC, Intel Xeon).", "levels of the glass in our DFT code, once with HSE06 and twice with dielectric-dependent PBE0, 6 runs (111 atoms): 401 to 671 s each on 16 vCPUs (AMD EPYC, Intel Xeon).", "melt and quench of the insulator on the channel with PET-MAD, 10 runs (224 atoms): 416 to 1,428 s each on 16 vCPUs (AMD EPYC, Intel Xeon).", "r²SCAN relaxation of the stack in our DFT code, 10 runs (224 atoms): 136 to 316 s each on 16 vCPUs (AMD EPYC, Intel Xeon)."]}